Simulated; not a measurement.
{"property": "core-level binding energies and their shifts (XPS)", "surface": "bare Ru(0001)", "species": "BH3 (borane), adsorbed whole. Its B is bonded to 3 Ru of the surface; 3 of its H are each bonded to 1 Ru of the surface.", "structure_from": "r²SCAN+rVV10 in our DFT code relaxed it, after a search with a learned potential. It's the lowest structure found in which the adsorbate stays whole, and its reactions, which may lead lower, weren't searched for. In that functional it lies at -3.29 eV from the clean slab and the free adsorbate.", "series": ["Core levels after adsorption of compounds of B on bare Ru(0001), changing the ligands", "Core levels after adsorption of the compounds MH3 on bare Ru(0001), changing the central atom M", "Core levels after adsorption of BH3 on the close-packed faces of bare metals, changing the metal", "Core levels after adsorption of BH3 on the metals, nitrides and oxides that meet in selective deposition, changing the surface", "Core levels after adsorption of BH3 on Ru(0001), changing how the surface is ended"], "slab": "The slab was cut from the bulk crystal, with 4 atomic layers. The lowest 2 are held at the bulk's places. Here its cell has 64 Ru, B and 3 H in all, on 1.01 nm², which makes 0.99 of the added species per nm².", "definition": "A binding energy is the energy that takes one electron out of that atom's core shell, with the other electrons relaxed and the nuclei held, as in the main line of an X-ray photoelectron spectrum (XPS). It counts from the Fermi level. For a shift from a gas, the clean face's work function is added. A shift is this line less the other, so that a positive one is a higher binding energy. Its initial-state part is the change in the depth of the shell's Kohn–Sham level without a hole, and its final-state part is the rest, which is negative where the hole is better screened. Satellites, multiplets and vibrations are left out.", "method": "Plane-wave PAW DFT in VASP 6.6.1, in r²SCAN, RPBE and PBEsol, all on that one structure, with a cutoff of 450 eV, real-space projectors, Gaussian smearing of 0.15 eV, a shifted 3×3 mesh, and the Coulomb kernel cut off across the vacuum. The PAW files are Ru, B and H. Each energy is the difference of two self-consistent total energies, with and without the hole (ΔSCF). The hole is spherical and has no spin, and the rest of the core is frozen. The runs have no spin. The electron goes to the Fermi level. Our own classical correction, for a charge and its mirror image with the calculated dipole, takes out the repulsion of the hole's periodic images. Charges are Bader's, from critic2, and count the hole's own. They're only a rough guide to a shift, since a hole makes its atom's basin swell, and the border between two atoms of one element moves easily. So a species' gain of Bader electrons overstates what the hole draws from the slab, most of all where its atom is bonded to the surface. A bond here is a distance within about 0.4 Å of the sum of two covalent radii.", "scale": "The calculation gives only differences, so each functional is made to match one measured line of each element, which no shift depends on: B 1s at 199.98 eV in BCl3 gas (as given by Beach, 1985); Ru 3d5/2 at 280 eV from the Fermi level in ruthenium (as given by the X-Ray Data Booklet).", "known_errors": "Our lab check was on faces of metals, clean and with atoms or small molecules. r²SCAN missed 19 measured shifts of the substrate's own top atoms by 0.07 eV on average, or 20% of their mean size (RPBE by 0.06 eV and PBEsol by 0.06 eV), and by 0.1 at most, and had the right sign in 15 of the 15 of 0.2 eV or more. It missed 34 binding energies by 0.20 eV on average, or 0.05% (RPBE by 0.26 eV and PBEsol by 0.27 eV), and by 0.7 at most. In a change of those from one species or surface to another it missed by 0.29 eV, or 23% of the changes' mean size. That met our own marks. It had no case like this one, with such a species on this sort of substrate, so these values' errors may be larger. On the molecules by which we chose the PAW files, r²SCAN's shifts differed on average from those of all-electron PySCF, whose whole core relaxes, by 0.10 eV for B (3%; 5 molecules; 0.12 eV in the final-state part alone) and 0.34 eV for Ru (5%; 3 molecules; 0.07 eV in the final-state part alone). In tests on Al, Cu or Ru, a line moved by 0.02 eV on average and 0.07 at most with the holes twice as far apart, at the same coverage (6 holes, in PBEsol); by 0.01 eV on average and 0.02 at most with a finer k-mesh (6 holes, in PBEsol); by 0.04 eV on average and 0.14 at most with a cutoff of 600 eV and exact projectors (6 holes, in r²SCAN). At the top of a tall species the holes' distance moved one by 0.11 eV. No thicker slab of a metal was tested. No shift of a surface species from a free molecule was checked against measurements, and such a one also has the error of the face's vacuum level. The lines are for this coverage, and include the field of the species in the other cells. In three PBEsol tests outside metals, a quarter of the coverage moved a line by 0.14 to 0.37 eV, or 14 to 27% of the species' change to the vacuum level. A line also depends on its structure: bonds 0.02 Å shorter moved one molecule's Hf 4f by 0.22 eV.", "substrate": {"about": "Its own lines are of a hole in a supercell of 96 atoms of the bulk crystal, at the slab's calculated lattice. The scales' crystals have lattices of their own, so even a pure metal's line can differ a little from the one that sets its scale.", "binding_energy_eV": {"Ru 3d5/2": {"r²SCAN": 279.99, "RPBE": 280.0, "PBEsol": 279.99}}, "clean_face's_work_function_eV": {"r²SCAN": 5.05, "RPBE": 4.87, "PBEsol": 5.17}, "work_function_with_the_species_in_r²SCAN_eV": 4.87}, "lines": [{"line": "B 1s", "atom": "B1", "which_is": "B in BH3, bonded to 3 H, and to 3 Ru of the surface", "atoms_like_it_with_itself": 1, "bond_lengths_ang": {"H": [1.31, 1.32, 1.32], "surface Ru": [2.13, 2.13, 2.13]}, "height_over_the_clean_face's_outermost_heavy_atom_ang": 1.4, "binding_energy_eV": {"r²SCAN": 188.77, "RPBE": 189.13, "PBEsol": 189.02}, "shifts": [{"from": "free BH3's B bonded to 3 H", "eV": {"r²SCAN": -4.02, "RPBE": -4.23, "PBEsol": -4.0}, "initial-state_part_in_r²SCAN_eV": 1.2, "final-state_part_in_r²SCAN_eV": -5.22}], "in_r²SCAN": {"bader_charge_without_and_with_the_hole_e": [1.1, -0.42], "species'_gain_of_bader_electrons_with_the_hole": 1.08, "correction_for_the_hole's_images_already_included_eV": 0.0}}, {"line": "Ru 3d5/2", "atom": "Ru2", "which_is": "surface Ru bonded to H and 9 Ru, and to B of the species", "atoms_like_it_with_itself": 3, "bond_lengths_ang": {"H": [1.83], "Ru": "2.60 to 2.81", "species B": [2.13]}, "height_over_the_clean_face's_outermost_heavy_atom_ang": 0.0, "binding_energy_eV": {"r²SCAN": 279.79, "RPBE": 279.79, "PBEsol": 279.79}, "shifts": [{"from": "the substrate's own line", "eV": {"r²SCAN": -0.2, "RPBE": -0.2, "PBEsol": -0.2}, "initial-state_part_in_r²SCAN_eV": -0.23, "final-state_part_in_r²SCAN_eV": 0.03}], "in_r²SCAN": {"bader_charge_without_and_with_the_hole_e": [0.01, -0.28], "correction_for_the_hole's_images_already_included_eV": 0.0}}], "agreement_of_the_functionals": {"shifts_whose_sign_they_agree_on": 2, "shifts_whose_sign_they_disagree_on": 0, "their_mean_span": "0.12 eV, or 5% of the shifts' mean size"}, "clean_face's_top_atoms'_binding_energies_in_r²SCAN_eV": ["Ru bonded to 9 Ru, 0.0 Å deep: 279.65", "Ru bonded to 12 Ru, 2.0 Å deep: 280.16"], "structure": {"about": "In Å, with z along the outward normal. The atoms with lines are numbered, and the rest of the species and the slab's nearest atoms follow.", "cell_ang": [[10.788, 0.0, 0.0], [-5.394, 9.343, 0.0], [0.0, 0.0, 19.0]], "atoms": ["B1 0.00 0.00 0.00", "Ru2 1.41 -0.81 -1.38", "H 1.09 -0.63 0.41", "H 0.00 1.25 0.42", "H -1.08 -0.63 0.42", "Ru 0.01 1.63 -1.38", "Ru -1.41 -0.82 -1.38", "Ru 1.35 -2.34 -3.48", "Ru 2.70 0.00 -3.48", "Ru 2.70 -3.13 -1.44", "Ru 4.06 -0.78 -1.44", "Ru 0.01 0.00 -3.52", "Ru 2.74 1.58 -1.44", "Ru 0.00 -3.16 -1.44", "Ru -2.73 1.58 -1.44", "Ru -4.05 -0.78 -1.44", "Ru -1.35 3.90 -1.44", "Ru 1.36 3.90 -1.43", "Ru -2.70 -3.13 -1.43"]}, "run_times": ["the ground state of a slab in VASP, in PBEsol and then RPBE and then r²SCAN (68 atoms): 1,395 s on 16 vCPUs (Intel Xeon).", "a core hole of a slab in VASP, in PBEsol and then RPBE and then r²SCAN, 2 runs (68 atoms): 1,552 to 1,911 s each on 16 vCPUs (AMD EPYC)."]}